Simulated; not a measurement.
{"material": "amorphous Sn₆₅Si₂₅In₁₀ oxide", "nominal_atomic_percent": {"In": 3.39, "O": 66.1, "Si": 8.47, "Sn": 22.03}, "how_its_cells_were_made": "The learned potential PET-MAD-S 1.6 cooled 6 melts of about 100 atoms (starting temperature 3400 to 4000 K) at 75 to 87 K/ps, with its pressure corrected to DFT's, to 45% of their starting temperature, and then to 300 K in a few ps. VASP, in r²SCAN+rVV10 without spin, then relaxed each glass's atoms and volume at 0 K. Springs kept the hot anions from pairing. So fast a quench leaves more disorder than a real glass has, and the composition may really crystallise or unmix.", "cell": "Number 6 of 6. One cell's values scatter about the glass's.", "atoms_in_the_cell": {"In": 2, "O": 65, "Si": 9, "Sn": 22}, "structure": {"method": "A learned potential's quench, last relaxed in r²SCAN+rVV10 by our DFT code.", "cubic_cell_side_angstrom": 10.665, "positions_angstrom": {"In": [[10.11, 9.07, 0.54], [0.77, 2.49, 8.5]], "O": [[9.67, 0.25, 1.53], [9.86, 7.87, 2.2], [3.93, 7.51, 5.66], [9.39, 10.2, 7.33], [2.69, 1.6, 4.51], [4.11, 1.38, 1.88], [9.5, 2.41, 7.62], [0.4, 8.07, 5.45], [10.59, 5.66, 7.54], [0.97, 1.4, 2.57], [0.34, 1.3, 5.41], [6.49, 3.17, 5.1], [6.91, 2.87, 10.08], [5.19, 4.73, 8.14], [3.42, 4.77, 2.19], [7.14, 2.57, 7.72], [8.99, 2.43, 3.97], [1.5, 8.27, 8.24], [2.32, 6.64, 10.53], [5.22, 0.96, 9.84], [6.43, 6.36, 6.38], [4.78, 5.67, 10.54], [1.06, 4.72, 1.47], [9.6, 2.86, 1.36], [7.7, 9.43, 2.8], [7.07, 6.15, 9.36], [5.06, 6.26, 3.73], [4.79, 1.73, 7.15], [6.23, 9.48, 0.55], [10.12, 10.02, 4.17], [8.45, 7.33, 4.78], [4.39, 9.91, 7.68], [1.52, 5.43, 5.48], [8.65, 1.01, 9.51], [2.76, 5.87, 7.69], [10.23, 5.75, 3.73], [9.03, 3.95, 9.41], [1.97, 7.02, 3.33], [2.55, 9.49, 3.45], [3.91, 7.52, 1.67], [8.66, 4.78, 6.33], [2.3, 9.8, 6.05], [5.14, 9.3, 3.05], [1.22, 4.36, 9.62], [2.28, 3.25, 7.1], [6.94, 10.09, 8.3], [7.38, 5.1, 3.7], [6.02, 3.86, 1.8], [8.92, 9.03, 9.67], [4.89, 7.53, 8.64], [0.7, 1.74, 10.53], [3.91, 4.49, 5.52], [6.64, 8.91, 5.81], [3.99, 3.1, 10.31], [10.04, 6.39, 9.96], [6.73, 7.27, 1.93], [0.86, 3.45, 4.09], [1.5, 0.71, 7.78], [7.69, 0.78, 5.44], [1.39, 8.74, 1.21], [8.56, 5.16, 1.47], [8.63, 7.43, 7.21], [4.62, 0.2, 5.22], [7.16, 1.57, 2.24], [3.42, 9.17, 10.3]], "Si": [[2.65, 4.74, 6.49], [10.63, 1.56, 1.26], [7.45, 7.58, 6.07], [5.49, 6.04, 9.06], [8.26, 2.5, 8.94], [6.4, 8.92, 2.03], [2.78, 8.07, 0.6], [8.55, 10.24, 8.7], [1.1, 1.9, 4.12]], "Sn": [[0.67, 8.57, 3.43], [5.65, 2.03, 0.87], [5.25, 5.74, 1.82], [0.33, 10.1, 6.27], [7.89, 3.48, 2.59], [1.56, 5.09, 3.39], [10.11, 4.61, 0.34], [6.12, 0.0, 6.48], [8.49, 6.6, 2.91], [3.88, 0.32, 3.42], [8.68, 5.75, 8.32], [5.19, 9.63, 9.53], [3.24, 8.27, 7.28], [10.16, 6.23, 5.68], [1.17, 6.42, 8.86], [2.8, 4.58, 0.28], [5.29, 2.82, 8.72], [3.03, 1.04, 6.52], [5.79, 4.98, 5.17], [3.79, 7.85, 3.76], [8.51, 0.42, 3.48], [8.29, 2.76, 5.94]]}}, "density": {"method": "The volume that VASP's r²SCAN+rVV10 gave after the learned potential's quench.", "known_error": "It was 4% from the measured density (root mean square) in 45 oxide glasses and dense films.", "g_per_cm3": 5.66}, "thermal_conductivity": {"method": "Calculated by the harmonic theory of Allen and Feldman, in r²SCAN+rVV10 without spin, by our plane-wave PAW DFT code. That relaxed the cell's atoms again at its volume, to 0.003 eV/Å, and found its force constants by perturbation theory, at 500 eV and Γ. They were interpolated to 4×4×4 wavevectors, with the long-ranged forces of the Born charges. A mode's diffusivity sums its couplings to the others by the heat flux, and we gave that sum's delta function a Gaussian's standard deviation of 1.3 meV, which is four spacings of the lower half of the modes. The modes have Bose–Einstein statistics, and the structure is frozen at every temperature. Anharmonicity, the long free paths of sound waves, any electrons' heat and a film's interfaces are left out.", "known_error": "It usually reads low, and it failed its check on films. For about 55 bulk oxide glasses at room temperature, it gave a median 0.8 of the measured value, and 0.65 to 1.1 for eight in ten. About a quarter of those were measured as diffusivities, which we multiplied by our own heat capacities. For 19 oxide and nitride films the median was 0.8 too, but that range was 0.5 to 1.6, and it predicted the changes between one laboratory's films no better than assuming none. In–Zn and In–Ga–Zn oxides read 0.45 to 0.75, and no oxide of Hf or Zr could be checked. Other temperatures are nearly unchecked, and the cold values can be much lower still, as Si₃N₄'s was at 100 K.", "at_300_k_w_per_m_k": 0.702, "along_x_y_and_z_at_300_k_w_per_m_k": [0.728, 0.661, 0.716], "by_temperature_w_per_m_k": {"100 K": 0.389, "150 K": 0.516, "200 K": 0.601, "250 K": 0.66, "300 K": 0.702, "400 K": 0.755, "500 K": 0.785, "600 K": 0.803}}, "dielectric_response": {"method": "Perturbation theory in r²SCAN+rVV10 by our DFT code, on a shifted 2×2×2 mesh, with the ions' part from the harmonic modes at Γ. One soft mode can dominate that part in a cell.", "known_error": "These weren't themselves checked against measurements. In 356 oxide cells both constants were a median 2% above those of a method in VASP, whose static constant erred by about 25% against measured oxides. That one was 1.6 to 1.8 times too high for five of nine films with much La or Zr, and only 0.4 to 0.6 of the four highest measured constants, those of Nb₂O₅, SrTa₂O₆, LaLuO₃ and a bismuth borate.", "electronic_dielectric_constant": 3.78, "static_dielectric_constant": 16.0, "mean_born_charges_e": {"In": 3.31, "O": -1.98, "Si": 3.49, "Sn": 4.13}}, "run_times": ["r²SCAN+rVV10 relaxation, perturbation theory with a field and Allen–Feldman sums in our DFT code (98 atoms): 414 s on 16 vCPUs (AMD EPYC)."]}